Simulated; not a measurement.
{"formula": "NaTlNpBr6", "space_group": "P-31c", "property": "magnetic ordering temperature, exchange couplings and magnons", "method": {"name": "r²SCAN+U (U = 1 eV on Np) fit to collinear orders' energies, with a classical Monte Carlo", "program": "The DFT code and UppASD 6.0.2", "known_error": "Our tests had too few crystals with such spins to give its error."}, "notes": ["These values belong to the calculated collinear order, which may well not be the real one, and another order would have others.", "The couplings are from the energies of collinear orders, with the relaxed crystal held. 9 runs were made, in cells of up to 36 atoms. The k-meshes have 9 to 18 points.", "The Curie–Weiss temperature is much rougher than an ordering temperature, and can have the wrong sign where couplings compete.", "With the same couplings, quantum spins S would have mean-field and Curie–Weiss temperatures (S + 1)/S times as large as these classical ones.", "With a U the couplings and magnons may still be too strong. Classical spins order too low, which can hide that in the temperature.", "The remaining notes are on the crystal's structure and ground state.", "The ground state's moments on neptunium are the spins alone, without the orbital moments that spin–orbit coupling brings. The real moments on neptunium, and their order, may be quite different, or they may vanish.", "r²SCAN+U can choose the wrong magnetic order, or give one to a crystal that really has none."], "caution": "Some of these results are doubtful; see the notes after them.", "structure": {"cell": {"a": 7.459, "c": 13.982}, "sites": [["Na", "2c", "1/3", "2/3", 0.25], ["Tl", "2b", 0, 0, 0], ["Np", "2d", "2/3", "1/3", 0.25], ["Br", "12i", 0.0192, 0.3738, 0.6352]], "relaxed_in": "r²SCAN+U (U = 1 eV on Np)", "starting_structure": "a calculated one from the Alexandria database"}, "values": {"curie_temperature_K": null}, "ground_state": {"method": "r²SCAN+U", "program": "dft", "energy_above_hull_meV_per_atom": 8, "magnetic_order": "ferromagnetic", "kind_of_order_is_decided_in_this_method": false}, "notes_on_the_results": {"notes": ["Because of the f moments of Np, none of the figures below is given as a value.", "They are fitted to E = −Σ J e·e over pairs of unit vectors, so a positive J favours parallel spins. There are 2 couplings, out to 8.2 Å, which take in those of longer bonds. The fit misses the energies by 0.00 meV per spin, where those energies span 0.11 meV per spin. The spins are Np 3.0 μB, by the orders' net moments. Spin–orbit coupling is left out, and the functional describes the f moments of Np badly, so what follows may be far from the truth.", "The chief couplings in meV, each with the first atom's number of such neighbours: Np–Np +0.02 (6 at 7.46 Å), +0.01 (6 at 8.21 Å).", "All of one atom's couplings add up to: Np +0.16 meV.", "In the model this order is stable against every small turn, so no spiral, canting or other order lies lower.", "In a classical Monte Carlo (UppASD) it orders at 0.50 K, against 0.63 K in mean field. The Curie–Weiss temperature is +0.63 K for these classical spins.", "Magnons, by UppASD's linear spin-wave theory without anisotropy: their band is 0.15 meV wide, and the stiffness D of ħω = Dq² is 1.1 meV Å². That is an exchange stiffness A of 0.00 pJ/m.", "The remaining notes are on the crystal's structure and ground state.", "The magnetic order is undecided, since the lowest states are too close to rank with confidence. The spins lie 7.5 Å or more apart and hardly couple, so they would be paramagnetic at all but the lowest temperatures.", "The gap depends on the order: in r²SCAN+U and on the same k-points, another state, with opposed spins and no net moment, has a gap that is 0.05 eV wider."]}, "run_times": {"this_property": ["r²SCAN+U single point, 2 runs (18 atoms, 18 k-points, spin-polarised): 62 to 67 s each on 4 vCPUs (Intel Xeon).", "r²SCAN+U single point, 7 runs (36 atoms, spin-polarised): from 30 s (9 k-points) to 95 s (12 k-points) on 16 vCPUs, summing to 8.0 min.", "UppASD, classical Heisenberg Monte Carlo temperature scan with the model's ground state and spin waves (2 spins and 12 couplings per cell, supercells of some thousands of spins): 14 s on 16 vCPUs (Intel Xeon).", "Together these used 2.3 vCPU-hours."]}}